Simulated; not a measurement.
{"property": "capture of carriers at a defect's level", "host": "4H-SiC", "formula": "SiC", "space_group": "P6_3mc", "defect": "Mo on a site of Si", "symbol": "Mo_Si", "level": "(+1/0)", "lies_on": "the quasi-cubic site of Si", "series": ["Capture at the levels of Mo_Si in 4H-SiC", "Capture at the (+1/0) level of Mo_Si in 4H-SiC, alone and with a neighbouring defect", "Capture at the (+1/0) level of defects on a site of Si in 4H-SiC", "Capture at the (+1/0) level of Mo on a group-IV site, in several hosts"], "method": "Every value is calculated by DFT, and not measured, in our plane-wave PAW DFT code. Each is under its method's name: the screened hybrid HSE06; DD-r²SCAN, which is r²SCAN with a share of 1/ε∞ = 0.151 of unscreened exact exchange; the middle-range hybrid HISS; or plain r²SCAN, whose gap is too narrow. The cell has 160 sites, on r²SCAN's lattice, with a shifted 2×2×2 k-mesh and smooth cutoffs centred on 390 eV (HSE06 and HISS) and 450 eV (DD-r²SCAN and r²SCAN). Each charge's start came from a search of many sites, shapes and spins in r²SCAN and HSE06. HSE06 relaxed those starts. To find two states that a downhill path joins, one charge's structure is then given the other charge and relaxed. Each method relaxed both states at those spins, and followed each along the line through the minima, with closed shells kept unpolarised. Lower electronic states were searched for at both minima's structures, and not at the other points. The points take a looser SCF tolerance than the default, which moved a test's energy by under 0.2 meV. Where the carrier leaves its orbital on the defect, the difference of the two curves is extended as a straight line. Levels have Kumagai and Oba's correction (Phys. Rev. B 89, 195205), and count from that method's own band edges. The ions beyond the cell are added, as a second vibration that a point charge displaces, to the relaxation energies, Huang–Rhys factors, light, barriers and cross-sections. Cross-sections follow Alkauskas, Yan and Van de Walle (Phys. Rev. B 90, 075202), on each method's anharmonic curves. All take HSE06's electron–phonon coupling with the bands within 26 meV of the edge, uncorrected for the cell's charge, and a point charge's Sommerfeld factor at HSE06's harmonic mean mass. That analysis is by our own code. There is no spin–orbit coupling, dispersion term, vibrational entropy or narrowing of the gap by vibrations.", "lab_check": {"result": "This kind missed most of the marks that were set before it was compared with measurements. Only its levels passed. The figures are HSE06's, mostly for Si, Ge and GaN, and no gate oxide or silicon nitride was checked.", "levels": "Passed in HSE06 and DD-r²SCAN, and missed in the other two. 55 of 57 were found, and missed by 0.13 eV on average (10% of the gap), and by up to 0.67. DD-r²SCAN's missed by 0.13, HISS's by 0.18 and r²SCAN's by 0.28. Differences within a host missed by 0.14 eV, which is 90% of their mean size, though those over 0.2 eV had the right sign in 93% of pairs. The only three in oxides (Ga₂O₃ and ZnO) were all about 0.4 eV too shallow (34 to 71% of their depth). HSE06's gaps of GaN and AlN are 8% too narrow, and the other hybrids' 5 to 16% too wide. Oxides' gaps may be further off.", "relaxation_energies": "Missed. 20 were too large by 0.17 eV on average (53% of the measured mean), as an offset and not a factor, and the other hybrids' were larger still. In GaN about 0.07 eV of that comes from how the measured ones are defined. Changes within a host were good to 28%, and those over 0.1 eV had the right sign in 96% of pairs. Ten phonon energies were 37% too low, largely as they leave out the ions beyond the cell.", "light": "Missed. All 16 energies were too low, by 0.45 eV on average (17%; DD-r²SCAN's missed by 12% and HISS's by 11%) and by up to 1.3 in ZnO, though changes over 0.2 eV within a host all had the right sign. Ten widths in GaN were within 11% on average, but their order was unreliable.", "cross_sections": "Missed badly. 30 of 44 got a value. The 16 that release under three times their relaxation energy were off by a median factor of 10, and by up to 10⁵. The other 14 were off by a median factor of about 6,000, and by up to 10¹⁰ or more, nearly all too low, as were all 7 at attractive centres.", "barriers": "Missed. The cross-sections' own had a value for only 11, which missed by 0.02 eV on average, or as much as their size. Of the 16 classical barriers on the curves, 8 were under 0.1 eV, and the rest were 0.12 to 2.3 eV. So a high barrier or a small cross-section here doesn't show that the real capture is slow."}, "known_error": "A random sample, of 69 levels of 25 defects, was repeated in HSE06 in a cell about twice as large, at one k-point. In gaps over 2 eV the levels moved by 0.3% of the gap on average, the relaxation energies by 1.5% of their mean and the barriers by 5% of theirs. In narrower gaps those were 1.3%, 7% and 27%, the last mostly in a few cases. Cross-sections typically moved under twofold, but at worst by over 10⁵ (in Ge). By the later, fuller set of those repeats, about one in nine distances between the minima, and one in seven Huang–Rhys factors, moved by 10% or more. Searching 26 crossings in all coordinates changed their barriers by about 20% of their mean, and lowered 5 by over 0.1 eV. In a small cell, VASP's HSE06 repeated 172 sums of the two relaxation energies to 0.3% of their mean in the wider gaps, and to 0.5% in the narrower. In one more it ended in another electronic state, and was 55% higher. A barrier that rests on an extended curve is rough. Searching 47 defects again, with three times the random moves, found a state that was over 0.1 eV lower at 5 of their 154 stable charges (3%), all in oxides.", "definitions": "Q is the mass-weighted distance along the straight line from the higher charge's minimum (x = 0) to the lower's (x = 1). A charge's relaxation energy is its energy at the other's structure above its own minimum. Its phonon energy is from the cell's curvature along Q about that minimum, and its Huang–Rhys factor counts the phonons in its relaxation. A barrier on the curves is the least classical energy at which the two states meet, with the carrier at its band's edge. Tunnelling or a crossing off the line can make a real activation energy far lower, and a repulsive centre's field adds to it. Marcus's is (released − λ)²/4λ, for the mean relaxation energy λ, where the two are within twofold. A capture is inverted if it releases more than the final charge's relaxation energy. Light's energies are vertical ones, between the level and that band's edge. They're given where they lie in the gap and both charges keep the carrier on the defect, and don't show that it glows. A width is at half height, for a Gaussian. It takes one vibration along the line for all those in the cell, and so is narrower than they would give wherever soft and stiff ones both take part. A cross-section is for direct capture by many phonons alone, into one final structure, and is the coefficient over √(3kT/m), with the density-of-states mass. It leaves out capture through excited or hydrogen-like states, other vibrations, Auger capture and light, so a real one can be far larger. The carrier is taken to be in its band, though many oxides trap holes by themselves. A host's atom between the sites, with an empty site beside it, has sometimes just swung aside by about 1 Å, with its bonds whole. A small v is a vacancy.", "band_gap_eV": {"HSE06": 3.14, "DD-r²SCAN": 3.5, "HISS": 3.68, "r²SCAN": 2.61}, "level_above_valence_band_eV": {"HSE06": 1.19, "DD-r²SCAN": 1.24, "HISS": 1.3, "r²SCAN": 0.88}, "distance_between_the_minima_u½Å": {"HSE06": 0.63, "DD-r²SCAN": 0.61, "HISS": 0.64, "r²SCAN": 0.58}, "longest_move_of_an_atom_Å": {"HSE06": 0.06, "DD-r²SCAN": 0.06, "HISS": 0.06, "r²SCAN": 0.05}, "part_of_each_relaxation_energy_from_ions_beyond_the_cell_eV": 0.09, "states": [{"charge": 1, "net_spin_μB": 1, "structure_in_HSE06": "One Mo lies on a 4-fold site of Si, with 4 C at 1.97 to 2.01 Å.", "relaxation_energy_eV": {"HSE06": 0.34, "DD-r²SCAN": 0.34, "HISS": 0.37, "r²SCAN": 0.31}, "phonon_energy_meV": {"HSE06": 73, "DD-r²SCAN": 76, "HISS": 77, "r²SCAN": 74}, "Huang_Rhys_factor": {"HSE06": 4.1, "DD-r²SCAN": 4.0, "HISS": 4.4, "r²SCAN": 3.7}}, {"charge": 0, "net_spin_μB": 2, "structure_in_HSE06": "One Mo lies on a 4-fold site of Si, with 4 C at 2.02 to 2.07 Å.", "relaxation_energy_eV": {"HSE06": 0.33, "DD-r²SCAN": 0.34, "HISS": 0.37, "r²SCAN": 0.31}, "phonon_energy_meV": {"HSE06": 72, "DD-r²SCAN": 75, "HISS": 76, "r²SCAN": 74}, "Huang_Rhys_factor": {"HSE06": 4.1, "DD-r²SCAN": 4.0, "HISS": 4.5, "r²SCAN": 3.7}}], "electron_capture": {"reaction": "Mo_Si(+1) + e⁻ → Mo_Si(0)", "centre": "attractive", "energy_released_eV": {"HSE06": 1.95, "DD-r²SCAN": 2.26, "HISS": 2.38, "r²SCAN": 1.73}, "barrier_on_the_curves_eV": {"DD-r²SCAN": "over 2.5", "HISS": "over 2.5"}, "Marcus's_barrier_eV": {"HSE06": 1.94, "DD-r²SCAN": "over 2.5", "HISS": "over 2.5", "r²SCAN": 1.65}, "emitted_light_eV": {"HSE06": 1.61, "DD-r²SCAN": 1.92, "HISS": 2.01, "r²SCAN": 1.42}, "its_width_at_0_K_eV": {"HSE06": 0.39, "DD-r²SCAN": 0.4, "HISS": 0.42, "r²SCAN": 0.38}, "absorbed_light_that_frees_the_carrier_eV": {"HSE06": 2.28, "DD-r²SCAN": 2.6, "HISS": 2.75, "r²SCAN": 2.04}, "doubts_on_the_cross_section": "In HSE06 the capture releases over three times its relaxation energy, where one vibration gives far too little, and other routes usually take over. An attractive centre often captures much faster through its hydrogen-like states.", "direct_multiphonon_cross_section_at_300_K_cm²": {"HSE06": 1.9e-23, "DD-r²SCAN": "under 1e-24", "HISS": "under 1e-24", "r²SCAN": 4.2e-22}, "in_HSE06": {"coupling_eV_per_u½Å": 0.024, "coupling_taken_at": "Mo_Si(0)", "Sommerfeld_factor_at_300_K": 9.5, "coefficient_at_300_K_cm³_per_s": 3.7e-16, "cross_section_cm²": {"150 K": 2.2e-23, "450 K": 3.5e-23}, "its_activation_energy_near_300_K_eV": 0.02}}, "hole_capture": {"reaction": "Mo_Si(0) + h⁺ → Mo_Si(+1)", "centre": "neutral", "energy_released_eV": {"HSE06": 1.19, "DD-r²SCAN": 1.24, "HISS": 1.3, "r²SCAN": 0.88}, "barrier_rests_on_an_extended_curve_in": "HSE06, DD-r²SCAN, HISS and r²SCAN", "Marcus's_barrier_eV": {"HSE06": 0.55, "DD-r²SCAN": 0.61, "HISS": 0.58, "r²SCAN": 0.27}, "emitted_light_eV": {"HSE06": 0.86, "DD-r²SCAN": 0.91, "HISS": 0.93, "r²SCAN": 0.57}, "its_width_at_0_K_eV": {"HSE06": 0.4, "DD-r²SCAN": 0.4, "HISS": 0.42, "r²SCAN": 0.38}, "absorbed_light_that_frees_the_carrier_eV": {"HSE06": 1.53, "DD-r²SCAN": 1.58, "HISS": 1.67, "r²SCAN": 1.18}, "doubts_on_the_cross_section": "In HSE06 the capture releases over three times its relaxation energy, where one vibration gives far too little, and other routes usually take over.", "direct_multiphonon_cross_section_at_300_K_cm²": {"HSE06": 2.6e-19, "DD-r²SCAN": 1.4e-19, "HISS": 1.7e-19, "r²SCAN": 5.8e-18}, "its_range_among_the_hybrids_in_decades": 0.3, "in_HSE06": {"coupling_eV_per_u½Å": 0.01, "coupling_taken_at": "Mo_Si(+1)", "Sommerfeld_factor_at_300_K": 1.0, "coefficient_at_300_K_cm³_per_s": 2.4e-12, "cross_section_cm²": {"150 K": 2.8e-19, "450 K": 3.7e-19}, "its_activation_energy_near_300_K_eV": 0.01}}, "agreement_between_methods": {"the_level_lies": {"in the gap's lower half": "HSE06, DD-r²SCAN, HISS and r²SCAN"}, "the_lower_barrier_on_the_curves_is": {"the hole's": "HSE06, DD-r²SCAN, HISS and r²SCAN"}, "the_electron's_capture_is": {"inverted": "HSE06, DD-r²SCAN, HISS and r²SCAN"}, "the_hole's_capture_is": {"inverted": "HSE06, DD-r²SCAN, HISS and r²SCAN"}, "range_of_λ_among_the_hybrids_as_percent_of_its_mean": 11}, "atoms_in_HSE06": {"orbital_that_takes_the_carrier": "By Löwdin's projections at x = 0.5 and one k-point, which can make like atoms differ, it has 69% on Mo1 (mostly d), and 2% on the half of the atoms that is furthest from the defect.", "bonds_and_near_distances_that_change_most_Å_from_+1_to_0": ["C4–Mo1 2.007 → 2.068", "C1–Mo1 1.975 → 2.025", "Si1–C1 1.917 → 1.869", "C4–Si4 1.916 → 1.871", "C2–Si3 1.902 → 1.861", "C3–Si2 1.902 → 1.861"], "columns": "atom | place at x = 0, in Å from the defect's middle | move to x = 1, in Å | moments at x = 0 and 1, in μB | Bader charges likewise", "nearest_atoms": ["Mo1 | 0.00 0.00 0.00 | -0.01 -0.01 -0.02 | 0.75 1.50 | 1.68 1.50", "C1 | 1.64 0.95 -0.56 | 0.03 0.02 -0.04 | 0.01 0.03 | -2.41 -2.52", "C2 | -0.03 -1.89 -0.60 | 0.02 -0.05 0.00 | 0.02 0.03 | -2.42 -2.52", "C3 | -1.66 0.92 -0.60 | -0.03 0.04 0.00 | 0.02 0.03 | -2.42 -2.52", "C4 | 0.01 0.01 2.01 | -0.02 -0.01 0.04 | 0.02 0.04 | -2.43 -2.55", "Si1 | 1.55 0.90 -2.48 | 0.01 0.01 0.01 | 0.00 0.02 | 2.85 2.86", "Si2 | -1.56 2.69 0.08 | -0.01 0.00 0.00 | 0.00 0.02 | 2.86 2.86", "Si3 | 1.55 -2.70 0.08 | -0.01 -0.01 0.00 | 0.00 0.02 | 2.86 2.86", "Si4 | -1.56 -0.90 2.59 | 0.01 0.01 0.01 | 0.00 0.02 | 2.84 2.85"]}, "curves_in_HSE06": {"columns": "x | Q in u½Å | the cell's energy in eV above its own minimum, of Mo_Si(+1) | of Mo_Si(0). Brackets mark a point that the curve leaves out, as one charge's electrons are changing their state there or before it, and a dash one that wasn't obtained.", "points": ["-3.13 | -1.98 | 2.607 | 4.181", "-1.53 | -0.97 | 0.605 | 1.568", "-0.75 | -0.47 | 0.142 | 0.748", "0.00 | 0.00 | 0.000 | 0.245", "0.25 | 0.16 | 0.016 | 0.138", "0.50 | 0.32 | 0.062 | 0.061", "0.75 | 0.47 | 0.140 | 0.015", "1.00 | 0.63 | 0.247 | 0.000", "1.76 | 1.11 | (0.694) | 0.140", "2.57 | 1.62 | – | 0.600", "3.39 | 2.14 | – | 1.400", "4.26 | 2.68 | – | 2.601"]}, "host_crystal": {"primitive_cell_Å": ["3.0779 0.0000 0.0000", "-1.5390 2.6655 0.0000", "0.0000 0.0000 10.0772"], "supercell_matrix": [[0, 4, 0], [2, -1, -1], [-5, -2, 0]], "nearest_image_Å": 12.3, "means_over_directions_in_r²SCAN": {"optical_permittivity": 6.64, "static_permittivity": 10.0, "mean_longitudinal_optical_phonon_meV": 121}, "masses_of_one_band_and_valley_in_HSE06": {"electron": {"density_of_states": 0.35, "harmonic_mean": 0.34}, "hole": {"density_of_states": 1.6, "harmonic_mean": 0.68}}}, "run_times": ["HSE06 relaxation and search for lower electronic states in our DFT code, 3 runs (160 atoms): 24 to 44 s each on one H200.", "HSE06 in our DFT code: both charges' relaxations, the points of both curves, and the searches for lower electronic states (160 atoms): 229 s on one H200.", "HSE06 relaxation of the perfect supercell, and band edges in the primitive cell, in our DFT code (160 atoms): 12 s on one H200.", "HSE06 electron–phonon couplings with the band edges in our DFT code (160 atoms): 139 s on one H200.", "DD-r²SCAN in our DFT code: both charges' relaxations, the points of both curves, and the searches for lower electronic states (160 atoms): 302 s on one H200.", "DD-r²SCAN relaxation of the perfect supercell, and band edges in the primitive cell, in our DFT code (160 atoms): 13 s on one H200.", "HISS in our DFT code: both charges' relaxations, the points of both curves, and the searches for lower electronic states (160 atoms): 279 s on one H200.", "HISS relaxation of the perfect supercell, and band edges in the primitive cell, in our DFT code (160 atoms): 33 s on one H200.", "r²SCAN in our DFT code: both charges' relaxations, the points of both curves, and the searches for lower electronic states (160 atoms): 826 s on 32 vCPUs (AMD EPYC).", "r²SCAN relaxation of the perfect supercell, and band edges in the primitive cell, in our DFT code (160 atoms): 23 s on 32 vCPUs (AMD EPYC)."]}